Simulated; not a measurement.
{"formula": "HfPd2Al5", "space_group": "I4/mmm", "property": "orbital make-up of the electronic states", "method": {"name": "r²SCAN, with Löwdin's projections of the states", "program": "our DFT code", "known_error": "In our tests on 61 crystals, our DFT code and VASP agreed within 0.05 eV on a centre and 1 point on a share nine times in ten, but another choice of orbitals often changes a share by 10 to 60% of itself, and typically moves a centre by 0.1 eV, or by 0.3 for an early metal's d and 0.7 for a metal's p."}, "notes": ["Our DFT code projects the states on free atoms' orbitals, made orthogonal by Löwdin's method, and our own script averages over energy, so counts and shares are approximate.", "A shell's centre is the mean energy of the middle 80% of its filled states, over all its element's atoms, and its marks are the means around their 10% and 90% points. Its count includes its share of the bonds, so a formally empty shell has one too.", "Energies are from the Fermi level, and states are counted down to −12 eV, or −17 for Hf 5d and Al 3p. A shell may have gaps between its marks, so its centre is a mean and needn't be a level. Weight in a distant band can pull a mark far out, and the centre too.", "Densities of states are of both spins, and are converged to about 5%, except beside narrow peaks and in dips. Those at the Fermi level are averaged over about 0.1 eV, so beside a steep edge they take in its tail.", "The rest of the states lies in shells that aren't named, such as most elements' outer s, or in no orbital, as between the atoms. Most metals' empty p shells aren't projected on, so their neighbours' counts and shares take in part of that weight.", "These states are calculated without spin–orbit coupling, which would split Hf 5d."], "values": {"filled_shells": {"Hf 5d": {"electrons_per_atom": 3.6, "centre_eV": -2.56, "lower_mark_eV": -6.1, "upper_mark_eV": -0.7}, "Pd 4d": {"electrons_per_atom": 9.3, "centre_eV": -4.33, "lower_mark_eV": -6.2, "upper_mark_eV": -2.5}, "Al 3p": {"electrons_per_atom": 2.1, "centre_eV": -4.11, "lower_mark_eV": -8.1, "upper_mark_eV": -1.1}}, "states_at_the_fermi_level_per_eV_per_atom": 0.19, "mean_states_per_eV_per_atom_in_ranges_from_the_fermi_level": {"−1.5 to 0 eV": 0.32, "−0.3 to 0 eV": 0.2, "0 to 0.3 eV": 0.2, "0 to 1.5 eV": 0.31}, "shares_at_the_fermi_level_percent": {"Al 3p": 43, "Pd 4d": 23, "Hf 5d": 17, "the rest": 17}, "states_at_the_fermi_level_per_eV_per_atom_of_its_element": {"Hf 5d": 0.25, "Pd 4d": 0.17, "Al 3p": 0.13}}, "structure": {"cell": {"a": 4.075, "c": 15.003}, "sites": [["Hf", "2a", 0, 0, 0], ["Pd", "4e", 0, 0, 0.2387], ["Al", "2b", 0, 0, 0.5], ["Al", "8g", 0, 0.5, 0.1378]], "relaxed_in": "r²SCAN", "starting_structure": "a calculated one, made by putting other elements into a structure from the Materials Project or the Crystallography Open Database and relaxing it with the learned potential PET-OMat"}, "ground_state": {"method": "r²SCAN", "program": "our DFT code", "energy_above_hull_meV_per_atom": 8, "magnetic_order": "none"}, "notes_on_the_results": {"notes": ["Within 1.5 eV of the Fermi level the density of states, per eV and atom and averaged over about 0.1 eV, is highest (0.58) at the upper end of that range. Within 1.5 eV of the Fermi level it is lowest (0.18) at +0.05 eV."]}, "run_times": {"this_property": ["Our DFT code, r²SCAN single point with density of states (8 atoms, 9×9×9 k-mesh, 17×17×17 k-mesh for the density of states): 20 s on 16 vCPUs (AMD EPYC)."]}}